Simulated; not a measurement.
{"formula": "Sr6MgAg2", "space_group": "Immm", "property": "relaxed structure and formation energy", "method": {"name": "r²SCAN", "program": "dft", "known_error": "On alloys and other crystals with few anions or none in our tests, it missed measured formation enthalpies by 0.05 eV per atom and volumes by 1.5% on average. Its competing phases and elements may have used any of our builds. Put on one zero, their energies agreed within 0.13 meV per atom in nine of ten, but about one magnetic run in fifty ended in another state."}, "notes": ["A learned potential took the relaxation's first steps, and DFT finished it. No distortion of lower symmetry was looked for, except any that an order of spins or orbitals brings, so the crystal may be unstable against one.", "The hull is built from a list of measured and predicted phases of these elements, in the same method. Most of those were relaxed by a learned potential and then loosely by DFT, which in a few left the potential's cell as it was.", "In our tests the cohesive energies of 22 transition metals missed by 0.4 eV per atom on average, and a compound carries its elements' errors in proportion.", "The states at the Fermi level are averaged over about 0.1 eV.", "A label such as Sr1 counts that element's sites, in the structure's order.", "The formation energy is relative to fcc Sr (ferromagnetic in r²SCAN, unlike the real metal; the moments lower that metal by about 8 meV per Sr atom), hcp Mg and fcc Ag.", "Our list of phases has no other structure of this formula, so none was compared.", "r²SCAN can give a metal moments that are too large, or that the real one lacks, and can choose the wrong order."], "structure": {"cell": {"a": 10.729, "b": 11.132, "c": 12.103}, "sites": [["Sr", "8l", 0, 0.1905, 0.244], ["Sr", "8m", 0.3142, 0, 0.3362], ["Sr", "8n", 0.2886, 0.1795, 0], ["Mg", "2a", 0, 0, 0], ["Mg", "2c", 0.5, 0.5, 0], ["Ag", "4g", 0, 0.3116, 0], ["Ag", "4j", 0.5, 0, 0.1213]], "relaxed_in": "r²SCAN", "before_relaxation": {"source": "a calculated one from the Alexandria database", "space_group": "Immm", "cell": {"a": 10.769, "b": 10.985, "c": 12.208}, "sites": [["Sr", "8l", 0, 0.1925, 0.2452], ["Sr", "8m", 0.3117, 0, 0.3345], ["Sr", "8n", 0.2876, 0.1819, 0], ["Mg", "2a", 0, 0, 0], ["Mg", "2c", 0.5, 0.5, 0], ["Ag", "4g", 0, 0.3141, 0], ["Ag", "4j", 0.5, 0, 0.1226]]}}, "values": {"formation_energy_eV_per_atom": -0.138, "energy_above_hull_meV_per_atom": 17, "cohesive_energy_eV_per_atom": 2.16, "band_gap_eV": 0.0, "states_at_fermi_level_per_eV_per_atom": 0.85, "unenhanced_sommerfeld_coefficient_mJ_per_K2_per_mol_of_atoms": 2.02, "density_g_per_cm3": 3.52, "volume_Å3_per_atom": 40.15, "magnetic_order": "ferromagnetic", "kind_of_order_is_decided_in_this_method": true, "net_moment_μB_per_formula_unit": 0.69, "dimensions_of_bonding": 3, "is_polar": false, "nearest_neighbours_Å": {"Ag–Ag": 2.94, "Sr–Ag": 3.25, "Mg–Ag": 3.47, "Sr–Mg": 3.64}, "neighbours": {"Sr1": "2 Ag at 3.25 and 3.81 Å, 2 Mg at 3.64 and 3.75 Å and 9 Sr at 4.10 to 4.28 Å", "Sr2": "3 Ag (1 at 3.28 and 2 at 3.51 Å), 1 Mg at 3.91 Å and 8 Sr at 3.96 to 4.23 Å", "Sr3": "3 Ag (2 at 3.36 and 1 at 3.43 Å), 2 Mg at 3.69 and 4.23 Å and 7 Sr at 4.00 to 4.28 Å", "Mg1": "2 Ag at 3.47 Å and 8 Sr (4 at 3.64 and 4 at 3.69 Å)", "Mg2": "12 Sr (4 at 3.75, 4 at 3.91 and 4 at 4.23 Å) [icosahedron]", "Ag1": "8 Sr (2 at 3.25, 2 at 3.43 and 4 at 3.51 Å) and 1 Mg at 3.47 Å", "Ag2": "1 Ag at 2.94 Å and 8 Sr (2 at 3.28, 4 at 3.36 and 2 at 3.81 Å)"}, "lowest_mixture_of_other_formulas": [{"formula": "Sr5MgAg2", "space_group": "I4/mcm", "share_of_atoms": 0.889, "formation_energy_eV_per_atom": -0.174, "structure_is_from": "Alexandria"}, {"formula": "Sr", "share_of_atoms": 0.111}], "energy_above_that_mixture_meV_per_atom": 17}, "run_times": {"relaxation_and_ground_state": ["The learned potential PET-MAD, first guess at the structure, which DFT may not use (18 atoms): 12 s on 4 vCPUs (Intel Xeon).", "r²SCAN single point (18 atoms, 16 k-points, spin-polarised): 1.9 min on 4 vCPUs (Intel Xeon).", "r²SCAN single point, 6 runs (light settings): from 10 s (18 atoms, 72 k-points) to 3.7 min (36 atoms, 32 k-points, spin-polarised) on 16 vCPUs (Intel Xeon), summing to 9.6 min.", "r²SCAN relaxation, 4 runs (18 atoms): from 28 s (5×5×5 k-mesh, 3 steps) to 3.2 min (5×5×5 k-mesh, spin-polarised, 3 steps) on 16 vCPUs (Intel Xeon), summing to 6.7 min.", "r²SCAN single point with band energies (18 atoms, 5×5×5 k-mesh, bands at 70 k-points, spin-polarised): 5.1 min on 16 vCPUs (Intel Xeon).", "Together these used 5.9 vCPU-hours."]}}